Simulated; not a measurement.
{"formula": "La6P2Se3S", "space_group": "C2/m", "property": "vacancy", "of": {"defect": "S vacancy", "charge": 0}, "method": {"name": "r²SCAN+rVV10 supercell, relaxed in a fixed cell", "program": "dft", "known_error": "In 25 pure metals the vacancy's energy was 0.3 eV from the measured one on average and up to 1.1 eV off; no alloy or metallic compound was checked, and of magnetic compounds only two oxides, whose O vacancies were 0.3 and 0.9 eV too high."}, "notes": ["It is in a supercell of 48 atoms that repeats every 11.2 Å.", "Its cell was run without spin, so no moment was looked for.", "In the compound the chemical potential of S is at most its element's, and wherever it is lower, the vacancy costs less by as much."], "values": {"formation_energy_with_its_atom_put_in_its_element_eV": 5.61, "the_same_with_no_atom_moved_eV": 5.66, "element_as": "orthorhombic S₈ (space group Fddd)", "change_of_net_moment_muB": null}, "structure": {"cell": {"a": 18.652, "b": 4.253, "c": 8.564, "beta": 103.93}, "sites": [["La", "4i", 0.1639, 0, 0.5936], ["La", "4i", 0.1707, 0, 0.074], ["La", "4i", 0.4959, 0, 0.2573], ["P", "4i", 0.3341, 0, 0.1683], ["Se", "2a", 0, 0, 0], ["Se", "4i", 0.3336, 0, 0.6663], ["S", "2c", 0, 0, 0.5]], "relaxed_in": "r²SCAN+rVV10", "starting_structure": "a calculated one from the Alexandria database"}, "ground_state": {"method": "r²SCAN+rVV10", "program": "dft", "energy_above_hull_meV_per_atom": 2, "magnetic_order": "none"}, "notes_on_the_results": {"notes": ["Relaxing moves the nearest atoms: 6 La by 0.05 Å outwards on average.", "A learned potential (PET-OMat) gave DFT its first guess, and found no other low minimum by pushing the atoms around this vacancy."]}, "run_times": {"this_property": ["The learned potential PET-OMat, relaxations of a supercell with a vacancy (47 atoms, 1 defect position): 20 s on 16 vCPUs (AMD EPYC).", "r²SCAN+rVV10 relaxation in a fixed cell, 2 runs (18 k-points, 4 steps): 46 s (48 atoms) and 50 s (47 atoms) on 16 vCPUs (AMD EPYC).", "r²SCAN+rVV10 single point, 3 runs: from 26 s (47 atoms, 18 k-points) to 2.7 min (47 atoms, 120 k-points) on 16 vCPUs (AMD EPYC), summing to 4.3 min.", "r²SCAN+rVV10 single point (12 atoms, 72 k-points): 48 s on 4 vCPUs (Intel Xeon).", "Together these used 1.7 vCPU-hours.", "Its runs, timed or not, include those on the perfect crystal, but not any shared ones behind its element's energy."]}}